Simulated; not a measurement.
{"formula": "CuGeO3", "space_group": "P2_1/c", "property": "surface energy and band edges", "of": {"face": "(1 0 0)", "termination": "half a plane of O, with half a plane of Ge at 0.85 Å, half a plane of O at 1.60 Å and O at 2.52 Å beneath it as cut"}, "method": {"name": "r²SCAN on a slab, with HSE06 for the band edges that are marked so", "program": "dft", "known_error": "Magnets with a gap are untested, and on ten faces of other crystals ionisation energies were on average 0.8 eV too low in r²SCAN and 0.4 eV off in HSE06, and up to 1.7 and 1.1 too low."}, "notes": ["The slab was started in the crystal's magnetic order, and no other was tried at the face.", "The band edges are the crystal's own, and leave out the face's states in the gap.", "The moments are sizes, for each element's outermost atoms, however deep those lie. Each is within a sphere whose radius is about 0.4 of its atom's shortest bond, so a change in that bond at the face changes the value by that alone.", "The cut isn't flat, but goes round some atoms.", "The slab's atoms weren't shaken in DFT, so any distortion that orders the orbitals at the face may have been missed. In our tests with a U on six faces whose ions have a choice of orbitals, shaking lowered two surface energies, by 12 and 23%.", "The slab is bare and stoichiometric. A learned potential (PET-OMat) chose its cut and starting positions, from which r²SCAN relaxed it, with its middle held. A reconstruction may have been missed.", "The remaining notes are on the crystal's structure and ground state.", "A real form can lie above another if it is made at high pressure or temperature. DFT can also misrank two forms, as r²SCAN puts rutile above anatase, and hcp Co above bcc.", "r²SCAN can choose the wrong magnetic order, or give one to a crystal that really has none."], "caution": "The crystal's structure or ground state is in some doubt; see the notes after the results.", "structure": {"cell": {"a": 4.854, "b": 6.745, "c": 6.254, "beta": 93.64}, "sites": [["Cu", "2a", 0, 0, 0], ["Cu", "2c", 0, 0, 0.5], ["Ge", "4e", 0.4966, 0.2026, 0.2534], ["O", "4e", 0.1517, 0.1133, 0.2541], ["O", "4e", 0.3286, 0.697, 0.5004], ["O", "4e", 0.3421, 0.0449, 0.6837]], "relaxed_in": "r²SCAN", "starting_structure": "a calculated one from the Materials Project", "slab": {"atoms": 120, "thickness_A": 29.1, "surface_cell": {"a": 6.25, "b": 6.74, "gamma": 90.0}}}, "values": {"surface_energy_J_per_m2": 0.62, "ionisation_energy_eV": 6.72, "electron_affinity_eV": 5.53, "ionisation_energy_hse06_eV": 7.96, "electron_affinity_hse06_eV": 4.59, "gap_at_face_eV": 0.85, "empty_surface_states_below_conduction_bottom_eV": 0.34, "tensile_surface_stress_averaged_over_directions_N_per_m": 2.7, "outer_atoms_move_out_from_slab_middle_A": {"O": -0.12}, "moment_within_spheres_of_topmost_atoms_μB": {"Cu": 0.65}, "their_moment_within_spheres_in_the_crystal_μB": {"Cu": 0.67}}, "ground_state": {"method": "r²SCAN", "program": "dft", "energy_above_hull_meV_per_atom": 80, "magnetic_order": "antiferromagnetic", "kind_of_order_is_decided_in_this_method": false}, "notes_on_the_results": {"notes": ["Relaxing forms new Cu–O bonds of 2.03 Å in place of severed ones.", "The cut breaks 9.5 Cu–O (2.08 Å) and 9.5 Ge–O (1.87 Å) bonds per nm², besides 9.5 Cu–O (2.59 Å) contacts, for the two new faces together.", "The remaining notes are on the crystal's structure and ground state.", "Another structure of this formula, a measured one (COD 1539510) in space group Pmma, lies 44 meV per atom below the crystal.", "The magnetic order is undecided, since the lowest states are too close to rank with confidence.", "Without a U, the gap in r²SCAN of a compound with moments on an open d shell can be several times too narrow."]}, "run_times": {"this_property": ["The learned potential PET-OMat, first guess at the structure, which DFT may not use (40 atoms): 16 s on 4 vCPUs (AMD EPYC).", "The learned potential PET-OMat, screening and relaxations of candidate slabs, 5 runs: from 9 s (at most 96 atoms) to 17 min (at most 196 atoms, 8 faces) on 16 vCPUs (AMD EPYC), summing to 34 min.", "r²SCAN relaxation in a fixed cell, 6 runs (spin-polarised, cell with vacuum): from 68 s (80 atoms, 6 k-points, 6 steps) to 11 min (120 atoms, 12 k-points, 5 steps) on 16 vCPUs (AMD EPYC), summing to 25 min.", "r²SCAN relaxation in a fixed cell (200 atoms, 12 k-points, spin-polarised, cell with vacuum, 5 steps): 13 min on 32 vCPUs (AMD EPYC).", "r²SCAN single point, 10 runs (spin-polarised): from 14 s (40 atoms, 30 k-points) to 16 min (120 atoms, 30 k-points, cell with vacuum) on 16 vCPUs (AMD EPYC), summing to 30 min.", "r²SCAN single point (200 atoms, 30 k-points, spin-polarised, cell with vacuum): 24 min on 32 vCPUs (Intel Xeon).", "r²SCAN single point with band energies, 3 runs (spin-polarised): from 17 s (40 atoms, 24 k-points, bands at 1 k-point) to 6.8 min (120 atoms, 25 k-points, bands at 16 k-points, cell with vacuum) on 16 vCPUs (AMD EPYC), summing to 11 min.", "r²SCAN single point with band energies (200 atoms, 30 k-points, bands at 14 k-points, spin-polarised, cell with vacuum): 29 min on 32 vCPUs (Intel Xeon).", "HSE06 single point with band energies (40 atoms, 24 k-points, bands at 2 k-points, spin-polarised): 77 s on 32 vCPUs (AMD EPYC).", "HSE06 single point, 2 runs (80 atoms, spin-polarised, cell with vacuum): 5.2 min (4 k-points) and 11 min (9 k-points) on 16 vCPUs (AMD EPYC).", "Together these used 67 vCPU-hours.", "These runs were for 3 cuts of its faces together."]}}